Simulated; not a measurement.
{"formula": "Ca16Mg3Sn13", "space_group": "Amm2", "property": "orbital make-up of the electronic states", "method": {"name": "r²SCAN, with Löwdin's projections of the states", "program": "our DFT code", "known_error": "In our tests on 61 crystals, our DFT code and VASP agreed within 0.05 eV on a centre and 1 point on a share nine times in ten, but another choice of orbitals often changes a share by 10 to 60% of itself, and typically moves a centre by 0.1 eV, or by 0.3 for an early metal's d and 0.7 for a metal's p."}, "notes": ["Our DFT code projects the states on free atoms' orbitals, made orthogonal by Löwdin's method, and our own script averages over energy, so counts and shares are approximate.", "A shell's centre is the mean energy of the middle 80% of its filled states, over all its element's atoms, and its marks are the means around their 10% and 90% points. Its count includes its share of the bonds, so a formally empty shell has one too.", "Energies are from the Fermi level, and states are counted down to −17 eV. A shell may have gaps between its marks, so its centre is a mean and needn't be a level. Weight in a distant band can pull a mark far out, and the centre too.", "Densities of states are of both spins, and are converged to about 5%, except beside narrow peaks and in dips. Those at the Fermi level are averaged over about 0.1 eV, so beside a steep edge they take in its tail.", "The rest of the states lies in shells that aren't named, such as most elements' outer s, or in no orbital, as between the atoms. Most metals' empty p shells aren't projected on, so their neighbours' counts and shares take in part of that weight.", "The empty d shell of Ca is projected on for the shares, and not for the counts.", "The d shell of Ca is wide enough to take in part of the neighbours' states, so its weight at the Fermi level can be too high.", "These states are calculated without spin–orbit coupling, which would split Sn 5p."], "structure": {"cell": {"a": 17.451, "b": 17.43, "c": 6.015}, "sites": [["Ca", "8f", 0.0991, 0.1828, 0.0056], ["Ca", "8f", 0.1807, 0.1006, 0.506], ["Ca", "8f", 0.3153, 0.1002, 0], ["Ca", "8f", 0.3981, 0.1829, 0.4974], ["Mg", "2a", 0, 0, 0.2581], ["Mg", "2a", 0, 0, 0.7588], ["Mg", "2b", 0.5, 0, 0.2458], ["Sn", "2b", 0.5, 0, 0.7456], ["Sn", "4c", 0.1523, 0, 0.0096], ["Sn", "4c", 0.348, 0, 0.4936], ["Sn", "4d", 0, 0.1513, 0.5085], ["Sn", "4e", 0.5, 0.1531, -0.0027], ["Sn", "8f", 0.2495, 0.2497, 0.2521]], "relaxed_in": "r²SCAN", "starting_structure": "a calculated one from the Materials Project"}, "values": {"filled_shells": {"Sn 5s": {"electrons_per_atom": 1.7, "centre_eV": -6.8, "lower_mark_eV": -8.4, "upper_mark_eV": -3.7}, "Sn 5p": {"electrons_per_atom": 4.0, "centre_eV": -1.47, "lower_mark_eV": -3.7, "upper_mark_eV": -0.2}}, "states_at_the_fermi_level_per_eV_per_atom": 0.33, "mean_states_per_eV_per_atom_in_ranges_from_the_fermi_level": {"−1.5 to 0 eV": 0.73, "−0.3 to 0 eV": 0.86, "0 to 0.3 eV": null, "0 to 1.5 eV": 0.25}, "shares_at_the_fermi_level_percent": {"Sn 5p": 61, "Ca 3d": 34, "Sn 5s": 1, "the rest": 4}, "states_at_the_fermi_level_per_eV_per_atom_of_its_element": {"Ca 3d": 0.22, "Sn 5s": 0.005, "Sn 5p": 0.49}}, "ground_state": {"method": "r²SCAN", "program": "our DFT code", "energy_above_hull_meV_per_atom": 19, "magnetic_order": "none"}, "notes_on_the_results": {"notes": ["No value is given for the mean density of states from 0 to 0.3 eV, since the k-mesh may be too coarse for it.", "Within 1.5 eV of the Fermi level the density of states, per eV and atom and averaged over about 0.1 eV, is highest (0.91) at −0.15 eV. It stays above half of that from −1.83 to −0.03 eV, which reaches beyond those 1.5 eV. Within 1.5 eV of the Fermi level it is lowest (0.050) at +0.30 eV."]}, "run_times": {"this_property": ["Our DFT code, r²SCAN single point with density of states, 2 runs (32 atoms, 108 k-points, 576-point k-mesh for the density of states): 9.6 to 19 min each on 16 vCPUs.", "Of these, the runs added for the analysis of the shells (methods run: r²SCAN) used 5.1 vCPU-hours.", "Of these, the runs added for the analysis of the Fermi level (methods run: r²SCAN) used 2.6 vCPU-hours.", "A calculation may also rest on runs that weren't added for it."]}}